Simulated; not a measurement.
{"formula": "NdPS", "space_group": "Pnma", "property": "point defect", "of": {"defect": "Br on S's site", "site": ["S", "4c", 0.4844, 0.25, 0.6894]}, "method": {"name": "DD-RSH-CAM supercell at one k-point, with the atoms held where r²SCAN left them after a search in PBEsol, and corrected for its size", "program": "VASP 6.6.1, with our DFT code for the band gap and the permittivities, and pydefect 0.10.1 for the correction", "known_error": "Seventeen donors' levels were 0.19 eV from measured ones on average, but the six deeper than 0.1 eV were 0.4 off and the worst 1.7."}, "notes": ["Charges from +1 to −1 were calculated, in a supercell of 96 atoms whose images lie 11.2 Å apart. There, at one mean-value k-point, away from Γ, VASP relaxed eleven defect structures with PBEsol, and then, with r²SCAN, the best at each charge that the defect held. A relaxation stops, often at its first step in the second functional, once it is predicted to gain under 4 meV more in the first or 8 meV in the second, and that gain is counted. One that runs out of steps may have up to 50 meV left. The size correction (after Kumagai and Oba) uses a static permittivity of 15.6 to 17.6 by axis. Of two sites it is on the one that is lowest at a charge of +1, by 0.15 eV in PBEsol. Its other charges were started only there, and on another site its levels may differ.", "VASP then ran DD-RSH-CAM on two of the defect's structures and on the perfect cell, with the atoms held. Those are the states that were stable in r²SCAN or might become so, and the hybrid hasn't tested any other charge. The valence-band top is the perfect cell's highest level, moved by r²SCAN's step from its k-point to the true top, and the gap of 0.8 eV is DD-RSH-CAM's by our DFT code. The 4f electrons of Nd are held in the core, so any band edge, level or trapping that they would bring is left out. DD-RSH-CAM's share of exact exchange falls from 100% at short range to 10% at long range, which is the inverse of the crystal's electronic permittivity, and is half way between at 0.4 Å.", "Only the nearest neighbours are listed, so longer bonds may be left out.", "A shallow level's depth isn't the hybrid's own, since the model takes its mass and permittivity from the study in r²SCAN.", "The remaining notes are on the crystal's structure and ground state.", "Nd is calculated as trivalent, with its 4f electrons held in the core, so their moment and levels are left out. Its PAW file is pslibrary's, regenerated with an added f projector that was set by agreement with VASP."], "caution": "Some of these results are doubtful; see the notes after them.", "structure": {"cell": {"a": 5.586, "b": 5.517, "c": 17.196}, "sites": [["Nd", "4c", 0.0164, 0.25, 0.148], ["Nd", "4c", 0.483, 0.25, 0.8626], ["P", "8d", 0.1949, 0.5451, 0.9972], ["S", "4c", 0.0124, 0.25, 0.3175], ["S", "4c", 0.4844, 0.25, 0.6894]], "relaxed_in": "r²SCAN", "starting_structure": "a calculated one from the Materials Project"}, "values": {"host_band_gap_eV": 0.78, "stable_charges": [1, 0], "transition_levels": [{"charges": "+1/0", "above_valence_band_eV": 0.76, "below_conduction_band_eV": 0.02, "kind": "shallow donor"}]}, "ground_state": {"method": "r²SCAN", "program": "our DFT code", "energy_above_hull_meV_per_atom": 0, "magnetic_order_without_4f_moments": "none"}, "notes_on_the_results": {"notes": ["As the Fermi level rises through the gap, the defect's charge goes from +1 to 0. (+1/0) is shallow: no deeper state of its electron was found, and a hydrogen-like model with a calculated band mass of 0.32 free-electron masses binds it by roughly 0.016 eV. No negative state was found to be stable in the gap.", "Counting from the valence-band top, the study from r²SCAN's energies, in HSE06's gap of 0.8 eV, has (+1/0) shallow, about 0.016 eV from the conduction-band bottom by a hydrogen-like model.", "At a charge of +1, it has 5 Nd at 2.97 to 3.13 Å and 4 S at 3.43 to 3.46 Å, where S had 5 Nd at 2.85 to 2.98 Å and 4 S at 3.49 to 3.53 Å.", "In DD-RSH-CAM some of the charge is in a band at a charge of 0, so that state is left out.", "At a charge of −1 the extra electrons spread widely from each of the search's usual starting structures that settled in PBEsol, whose conduction band lies too low. So four distorted starting structures were relaxed again at a k-point where that band lies 0.51 eV higher. None gave a settled structure with those electrons localised in the gap. A DX centre isn't ruled out.", "These further numbers aren't settled. A state at a charge of 0 isn't counted, since some of the charge is in a band. If it is counted, then by DD-RSH-CAM's own states, at +1 and 0, (+1/0) lies 0.13 eV inside the conduction band. The energy of so spread an electron depends on the cell. At its one k-point, the perfect crystal's lowest empty level lies 0.42 eV above the conduction-band bottom, and the electron gains up to 0.14 eV by exchange with itself.", "The remaining notes are on the crystal's structure and ground state.", "Learned potentials relaxed some other structures of this formula and put them higher, and DFT didn't calculate them, so one may still be lower.", "In r²SCAN, a gap as narrow as this crystal's is often half the real one, or less."]}, "run_times": {"this_property": ["Our DFT code, r²SCAN DFPT permittivity and Born charges with their ground state (24 atoms, 50 k-points, 6×6×6 k-mesh for the field's response in a reduced basis): 6.4 min on 16 vCPUs (AMD EPYC).", "Our DFT code, RPA@r²SCAN dielectric matrix at one q-point with its ground state (24 atoms, 2 k-points, 2,210 empty bands, 100 eV screening cutoff): 2.5 min on 16 vCPUs (Intel Xeon).", "Our DFT code, DD-RSH-CAM single point (24 atoms, 36 k-points): 7.2 min on 32 vCPUs (Intel Xeon).", "Our DFT code, DD-RSH-CAM's screened stand-in single point with band energies (24 atoms, 36 k-points, bands at 5 k-points): 5.8 min on 32 vCPUs (AMD EPYC).", "Our DFT code, r²SCAN single point (24 atoms, 18 k-points): 12 s on 4 vCPUs (AMD EPYC).", "Our DFT code, HSE06 single point with band energies (24 atoms, 36 k-points, bands at 5 k-points): 7.1 min on 32 vCPUs (AMD EPYC).", "Our DFT code, r²SCAN single point with band energies (24 atoms, 36 k-points, bands at 4 k-points): 25 s on 4 vCPUs (AMD EPYC).", "Our DFT code, r²SCAN DFPT Γ-point phonons, permittivity and Born charges with their ground state (24 atoms, 50 k-points, 6×6×6 k-mesh for the field's response in a reduced basis): 22 min on 16 vCPUs (AMD EPYC).", "pydefect, finite-size charge corrections, 19 runs: 2 to 4 s each on 4 vCPUs (AMD EPYC), summing to 47 s.", "Its runs, timed or not, include those on the perfect crystal, and the semilocal search for the defect's structures."]}}